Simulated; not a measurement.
{"formula": "La4N2S3", "space_group": "Pnnm", "property": "Bader charges", "method": {"name": "r²SCAN, with Bader's analysis of the density", "program": "our DFT code", "known_error": "In our tests on over 100 crystals, our DFT code's and VASP's mean charges of an element differed by 0.01 e in the median, and by about 0.3 e at most, in perchlorates, where our DFT code's match a calculation with all the electrons."}, "notes": ["Sites are numbered by element in the order of the structure's list, and are given only where an element's atoms differ by 0.05 e or more.", "A Bader charge is not an oxidation state: in a salt it's usually smaller, and in an alloy it also counts how the atoms share the space.", "Our own script averages the atoms' charges, and gives any maximum of the density on a bond between two like atoms of a non-metal or metalloid to those atoms.", "The remaining notes are on the crystal's structure and ground state.", "The gap in r²SCAN is typically 20 to 30% too narrow, by our tests."], "structure": {"cell": {"a": 6.723, "b": 15.665, "c": 4.086}, "sites": [["La", "4g", 0.2197, 0.435, 0], ["La", "4g", 0.2716, 0.1556, 0], ["N", "4g", 0.1268, 0.5831, 0], ["S", "2a", 0, 0, 0], ["S", "4g", 0.2894, 0.7984, 0]], "relaxed_in": "r²SCAN", "starting_structure": "a calculated one from the Materials Project"}, "values": {"mean_charges_e": {"La": 1.87, "N": -1.7, "S": -1.37}, "charges_of_unlike_sites_e": {"La1": 1.83, "La2": 1.91}, "mean_basin_volumes_Å3": {"La": 21.8, "N": 18.0, "S": 30.7}}, "ground_state": {"method": "r²SCAN", "program": "our DFT code", "energy_above_hull_meV_per_atom": 0, "magnetic_order": "none"}, "run_times": {"this_property": ["Our DFT code, r²SCAN single point with Bader charges (18 atoms, 100 k-points): 48 s on 4 vCPUs (AMD EPYC)."]}}